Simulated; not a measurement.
{"formula": "SrAs2P", "space_group": "C2/m", "property": "electric field gradients and quadrupole couplings", "method": {"name": "r²SCAN", "program": "dft", "known_error": "These runs use's own PAW data, which differ from the ground state's."}, "notes": ["The gradients are for atoms at rest. Vzz is the tensor's principal value of largest size. A coupling is the size of eQVzz/h, for the isotope's tabulated quadrupole moment Q (Stone, IAEA, INDC(NDS)-0833, 2021)."], "caution": "Some of these results are doubtful; see the notes after them.", "structure": {"cell": {"a": 9.518, "b": 7.603, "c": 5.879, "beta": 113.1}, "sites": [["Sr", "4i", 0.1691, 0, 0.3478], ["As", "8j", 0.1322, 0.2407, 0.8085], ["P", "4i", 0.5028, 0, 0.8101]], "relaxed_in": "r²SCAN", "starting_structure": "a calculated one, made by putting other elements into a structure from the Materials Project or the Crystallography Open Database and relaxing it with the learned potential PET-OMat"}, "values": {"sites": {"Sr": {"Vzz_1e21_V_per_m2": 3.8, "asymmetry": 0.76, "isotope": "87Sr", "quadrupole_coupling_size_MHz": 28.1, "highest_NQR_line_MHz": 4.45}, "As": {"Vzz_1e21_V_per_m2": -31.5, "asymmetry": 0.55, "Vzz_axis": "at 89° to its shortest bond (to P)", "isotope": "75As", "quadrupole_coupling_size_MHz": 237, "highest_NQR_line_MHz": 124}, "P": {"Vzz_1e21_V_per_m2": -8.84, "asymmetry": 0.01}}}, "ground_state": {"method": "r²SCAN", "program": "dft", "energy_above_hull_meV_per_atom": 11, "magnetic_order": "none"}, "notes_on_the_results": {"notes": ["By Löwdin's projections in the DFT code, As's p orbital along the axis of Vzz holds 1.53 electrons, and the two across it 1.01 each on average. These counts move charge from anions to cations, so they compare only between sites with like neighbours, and to about 0.03 electron. In our tests such counts followed large changes of a gradient, but not always those of about 10%.", "At Sr and P, a coarser mesh of k-points may change the gradient by up to a quarter, or by 0.04 × 10²¹ V/m² where it is small.", "The remaining notes are on the crystal's structure and ground state.", "The ground state's bands, in r²SCAN, touch or overlap only slightly, and that functional can close a real gap."]}, "run_times": {"this_property": ["r²SCAN single point with electric field gradients (8 atoms, 2,156 k-points): 1.9 min on 16 vCPUs (Intel Xeon).", "r²SCAN single point with electric field gradients on a coarser k-mesh as a check (8 atoms, 972 k-points): 2.1 min on 4 vCPUs (Intel Xeon).", "r²SCAN single point (8 atoms, 196 k-points): 19 s on 4 vCPUs (AMD EPYC).", "Together these used 40 vCPU-minutes."]}}